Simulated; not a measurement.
{"guest": "Mn", "face": "Mo(111)", "about": "Mn in place of Mo, from the face inwards. That bears on whether it gathers at the face of a growing film of Mo, or is buried in it. The face was cut from the crystal with a = 3.15 Å.", "method": "Plane-wave PAW DFT in VASP 6.6.1, with its usual datasets at 450 eV. rev-vdW-DF2 made the structures, from the proposals of the learned potential PET-MAD. RPBE, BEEF-vdW and r²SCAN+rVV10 are single points on those, with all lengths scaled to each one's own lattice. The face is an ideal one, in a small cell with no other defect, and energies are electronic unless they say otherwise. The slab is Mo36, 9.7 Å thick with its lowest 9 atoms held, in a cell of 0.52 nm² by 23.5 Å. Its k-mesh is 3×3 for structures and 5×5 for energies, which are extrapolated from a Gaussian smearing of 0.2 eV, and have a dipole correction. The guest's runs have spin, starting with a moment on the guest or from another method's orbitals, and rev-vdW-DF2's nonlocal term has its form for spin. As the clean slab relaxed, an atom moved by 0.34 Å from the ideal cut. Against rev-vdW-DF2's, lengths are +0.9% in RPBE, +0.6% in BEEF-vdW, +0.0% in r²SCAN+rVV10. The guest is counted from a free Mn atom, in the gas, and the atom that it replaces from solid Mo.", "search": "One Mo atom was replaced in each of 4 of its planes. At each site, PET-MAD relaxed 32 starts up to 1.5 Å off the site, and DFT the lowest one or two that stayed within 2.4 Å of it and left the other atoms on theirs. Any structure in which whole planes of the film had slid was set aside, even if lower, since these values are for the unfaulted film. The guest may be lower between the atoms, on top of the face, or where a neighbour has filled the site, none of which is sought here, and nor is any barrier.", "known_errors": ["Our check against measurements, mostly quoted ones, had only lone atoms in pure metals, with no halogen and only two on a lattice site. It added the interstitials' zero-point energies. For the deepest H's energy against the enthalpy of solution in the bulk, in 14 cases (H), rev-vdW-DF2 was off by a mean 0.11 eV (24% of their mean size), and by 21% in the changes between them, which met our mark. The first figure is 42% in RPBE, 52% in BEEF-vdW and 23% in r²SCAN+rVV10. For the face's state against the deepest, beside the enthalpy of segregation, in 15 cases (C, S, Si and H), rev-vdW-DF2 was off by a mean 0.29 eV (23% of their mean size), and by 56% in the changes between them, which missed our mark. The first figure is 25% in RPBE, 25% in BEEF-vdW and 30% in r²SCAN+rVV10. Those on a lattice site were off by 0.70 eV (50%) and 0.75 eV (79%), against measurements that we had marked beforehand as weak.", "In random samples, the differences between a case's states and tops moved by a mean 0.01 eV (1% of their mean size) and at most 0.10 eV, in 174 cases, with two more k-points each way in rev-vdW-DF2. Lone atoms' formation energies then moved by a mean 0.01 eV (1% of their mean size) and at most 0.14 eV, in 171 cases. The Bader charges' grid wasn't tested.", "Our DFT code, a second code with its own datasets, differed on the energies between states and tops by a mean 0.02 eV (1% of their mean size) and at most 0.14 eV, in 122 cases, and in r²SCAN+rVV10 by a mean 0.02 eV (1% of their mean size) and at most 0.15 eV, in 122 cases. It didn't repeat the formation energies.", "On lattice sites, a larger slab moved those differences in rev-vdW-DF2 by a mean 0.11 eV (13% of their mean size) and at most 0.53 eV, in 18 cases, and the formation energies by a mean 0.09 eV (5% of their mean size) and at most 0.59 eV, in 20 cases.", "Between the atoms, a larger slab moved those differences in rev-vdW-DF2 by a mean 0.08 eV (4% of their mean size) and at most 0.37 eV, in 9 cases, and the formation energies by a mean 0.05 eV (4% of their mean size) and at most 0.20 eV, in 9 cases.", "With three times the starts, on the same potential, 1 of 119 states and 1 of 15 tops were new or over 0.05 eV lower."], "sites": [{"site_under_the_outermost_atoms_Å": 0.0, "the_guest_lies": "in the site", "formation_energy_eV": {"rev-vdW-DF2": -3.96, "RPBE": -3.38, "BEEF-vdW": -3.49, "r²SCAN+rVV10": -3.78, "range": "0.58 eV, 16% of their mean size", "signs": "agree"}, "energy_over_that_at_5.2_Å_eV": {"rev-vdW-DF2": -0.66, "RPBE": -0.72, "BEEF-vdW": -0.75, "r²SCAN+rVV10": -0.99, "range": "0.33 eV, 42% of their mean size", "signs": "agree"}, "in_rev-vdW-DF2": {"move_off_the_site_Å": 0.03, "height_over_the_clean_face's_outermost_atoms_Å": -0.03, "nearest_neighbours_Å": {"Mo": [2.43, 2.69, 2.69, 2.7, 2.93, 2.93, 2.93]}, "bader_charge_e": 0.04, "largest_move_of_a_film_atom_Å": 0.03, "change_of_the_cell's_moment_μB": 2.5, "it_and_its_neighbours_Å": "Mn 0.00 0.00 -0.03; Mo 0.00 0.00 -2.46; Mo 1.30 -2.25 -0.73; Mo 1.30 2.25 -0.73; Mo -2.60 0.00 -0.73; Mo 2.54 0.00 -1.48; Mo -1.27 -2.20 -1.48; Mo -1.27 2.20 -1.48"}}, {"site_under_the_outermost_atoms_Å": 0.7, "the_guest_lies": "in the site", "formation_energy_eV": {"rev-vdW-DF2": -3.8, "RPBE": -3.08, "BEEF-vdW": -3.2, "r²SCAN+rVV10": -3.09, "range": "0.72 eV, 22% of their mean size", "signs": "agree"}, "energy_over_that_at_5.2_Å_eV": {"rev-vdW-DF2": -0.5, "RPBE": -0.43, "BEEF-vdW": -0.46, "r²SCAN+rVV10": -0.3, "range": "0.20 eV, 47% of their mean size", "signs": "agree"}, "in_rev-vdW-DF2": {"move_off_the_site_Å": 0.19, "height_over_the_clean_face's_outermost_atoms_Å": -0.92, "nearest_neighbours_Å": {"Mo": [2.46, 2.59, 2.59, 2.59, 2.63, 2.63, 2.63, 2.99, 2.99, 2.99]}, "bader_charge_e": -0.24, "largest_move_of_a_film_atom_Å": 0.14, "change_of_the_cell's_moment_μB": 0.1, "it_and_its_neighbours_Å": "Mn 0.00 0.00 -0.92; Mo 0.00 0.00 -3.38; Mo -1.22 2.11 -0.06; Mo -1.22 -2.12 -0.06; Mo 2.45 0.00 -0.06; Mo -2.58 0.00 -1.44; Mo 1.29 2.23 -1.44; Mo 1.29 -2.24 -1.44; Mo -1.27 2.21 -2.48; Mo -1.27 -2.21 -2.48; Mo 2.55 0.00 -2.48"}}, {"site_under_the_outermost_atoms_Å": 2.5, "the_guest_lies": "in the site", "formation_energy_eV": {"rev-vdW-DF2": -3.51, "RPBE": -2.8, "BEEF-vdW": -2.89, "r²SCAN+rVV10": -2.85, "range": "0.71 eV, 24% of their mean size", "signs": "agree"}, "energy_over_that_at_5.2_Å_eV": {"rev-vdW-DF2": -0.22, "RPBE": -0.15, "BEEF-vdW": -0.15, "r²SCAN+rVV10": -0.07, "range": "0.15 eV, 102% of their mean size", "signs": "agree"}, "in_rev-vdW-DF2": {"move_off_the_site_Å": 0.02, "height_over_the_clean_face's_outermost_atoms_Å": -2.43, "nearest_neighbours_Å": {"Mo": [2.27, 2.7, 2.7, 2.7, 2.75, 2.75, 2.75, 2.76]}, "bader_charge_e": -0.04, "largest_move_of_a_film_atom_Å": 0.17, "change_of_the_cell's_moment_μB": 0.2, "it_and_its_neighbours_Å": "Mn 0.00 0.00 -2.43; Mo 0.00 0.00 -0.17; Mo 1.27 2.20 -3.35; Mo 1.27 -2.20 -3.35; Mo -2.54 0.00 -3.35; Mo 2.58 0.00 -1.49; Mo -1.29 -2.23 -1.49; Mo -1.29 2.23 -1.49; Mo 0.00 0.00 -5.19"}}, {"site_under_the_outermost_atoms_Å": 5.2, "the_guest_lies": "in the site", "formation_energy_eV": {"rev-vdW-DF2": -3.3, "RPBE": -2.65, "BEEF-vdW": -2.74, "r²SCAN+rVV10": -2.79, "range": "0.65 eV, 23% of their mean size", "signs": "agree"}, "in_rev-vdW-DF2": {"move_off_the_site_Å": 0.06, "height_over_the_clean_face's_outermost_atoms_Å": -5.26, "nearest_neighbours_Å": {"Mo": [2.58, 2.7, 2.7, 2.7, 2.73, 2.73, 2.73, 2.74, 3.14, 3.14, 3.14]}, "bader_charge_e": -0.03, "largest_move_of_a_film_atom_Å": 0.07, "change_of_the_cell's_moment_μB": 1.1, "it_and_its_neighbours_Å": "Mn 0.00 0.00 -5.26; Mo 0.00 0.00 -7.84; Mo 1.28 2.21 -6.12; Mo -2.56 0.00 -6.12; Mo 1.28 -2.22 -6.12; Mo -1.28 2.22 -4.31; Mo 2.56 0.00 -4.31; Mo -1.28 -2.22 -4.31; Mo 0.00 0.00 -2.52; Mo -1.28 2.21 -7.08; Mo 2.56 0.00 -7.08; Mo -1.28 -2.21 -7.08"}}], "doubts": ["Some of these results are doubtful; see the notes after them."], "notes_on_the_results": {"doubts": ["The state at 0.7 Å has a moment in r²SCAN+rVV10 that differs from rev-vdW-DF2's by over 0.8 μB, so that method's structure may differ too.", "The state at 0.7 Å has almost no net moment in rev-vdW-DF2, and a second start, from scratch, found no lower state.", "The state at 2.5 Å has a moment in RPBE, BEEF-vdW and r²SCAN+rVV10 that differs from rev-vdW-DF2's by over 0.8 μB, so that method's structure may differ too.", "The state at 2.5 Å has almost no net moment in rev-vdW-DF2, and a second start, from scratch, found no lower state."]}, "run_times": ["rev-vdW-DF2 single points on a crystal at several volumes in VASP (1 atoms): 353 s on 16 vCPUs (AMD EPYC).", "RPBE single points on a crystal at several volumes in VASP (1 atoms): 25 s on 16 vCPUs (AMD EPYC).", "BEEF-vdW single points on a crystal at several volumes in VASP (1 atoms): 420 s on 16 vCPUs (AMD EPYC).", "r²SCAN+rVV10 single points on a crystal at several volumes in VASP (1 atoms): 94 s on 16 vCPUs (AMD EPYC).", "a search with the learned potential PET-MAD, 5 runs (36 atoms): 27 to 39 s each on 16 vCPUs (AMD EPYC).", "rev-vdW-DF2 relaxation of a slab in VASP, with the learned potential PET-MAD choosing the steps, 6 runs (36 atoms): 427 to 10,195 s each on 16 vCPUs (AMD EPYC, Intel Xeon).", "rev-vdW-DF2 single point on a slab in VASP, with Bader's charges by critic2, 5 runs (36 atoms): 460 to 5,088 s each on 16 vCPUs (AMD EPYC, Intel Xeon).", "RPBE, BEEF-vdW and r²SCAN+rVV10 single points on a slab in VASP, 5 runs (36 atoms): 1,402 to 6,547 s each on 16 vCPUs (AMD EPYC).", "rev-vdW-DF2 test for spin in VASP (36 atoms): 1,509 s on 16 vCPUs (AMD EPYC).", "rev-vdW-DF2 single point on a slab in VASP, as a second start for a guest's moment, 2 runs (36 atoms): 3,524 to 3,720 s each on 32 vCPUs (AMD EPYC, Intel Xeon).", "r²SCAN+rVV10 single point on a slab in VASP, as a second start for a guest's moment (36 atoms): 11,045 s on 32 vCPUs (Intel Xeon).", "rev-vdW-DF2 relaxation of a molecule, and its single points in four functionals, in VASP, 2 runs (1 to 2 atoms): 132 to 882 s each on 16 vCPUs (AMD EPYC)."]}